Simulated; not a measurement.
{"pair": "Ne–Ca", "atomic_numbers": [10, 20], "series": ["Short-range repulsion between Ne and another atom", "Short-range repulsion between Ca and another atom"], "about": "The energy of two neutral atoms as they're pushed together, over that of the separate atoms in the same method. It sets how an ion scatters and slows in plasma etching, sputtering and implantation. Each value is that of the lowest electronic state found with the nuclei at rest. A real collision can be too fast to stay in that state, and can eject electrons, and in a solid the neighbours change the last few eV.", "method": "All-electron calculations in PySCF, spin-unrestricted, with scalar relativity (spin-free X2C), Gaussian nuclei, density fitting and no spin–orbit coupling. The basis is Dyall's uncontracted all-electron triple-zeta one, to which we added even-tempered diffuse functions, and d and f functions in its gaps. It has no counterpoise correction. Of the functionals, r²SCAN is the main one, and only ωB97M-V has a term for dispersion.", "search": "At each distance r²SCAN searched the spins and the numbers of filled σ, π, δ and φ orbitals, in the like double-zeta basis, with real orbitals and the symmetry C2v. It moved one electron at a time, tried the neighbouring distances' configurations and orbitals, and tried opposite spins on the two atoms. The other methods ranked up to twelve of its configurations within 2 eV of its lowest, in that basis. Its own lowest few and each of theirs were then run in the triple-zeta basis, where each method gives its lowest. They all start from r²SCAN's orbitals, so they can miss a state that it puts higher or lacks, as where Hartree–Fock would part the two spins further, or slide into another of the same symmetry. No solution's stability was tested, so one may be a saddle point, and too high. For each free atom, up to eight within 2 eV were run in every method. A d-block atom was also run from every high-spin filling of its s and d orbitals, and of their hybrids. Under about 100 eV, Hartree–Fock then made a like search of its own for the pair, and gives the lower of its two results. MP2 and CCSD(T) weren't run on that search's states.", "correlated_methods": "CCSD(T) is unrestricted MP2 in the triple-zeta basis, plus the difference between CCSD(T) and MP2 in the double-zeta one, without its highest empty orbitals. For the pair it's the lowest over the configurations that are lowest in r²SCAN, ωB97M-V or MP2. A run with an amplitude over 0.6 has broken down, and isn't counted, for the pair or for an atom. CCSD(T) also needs the same Hartree–Fock determinant in both bases. So under 100 eV it isn't given where a jump in the difference between their MP2 correlation energies suggests otherwise, as at about 0.2% of points. MP2 and CCSD(T) correlate all 30 electrons.", "formulas": "ZBL, Kr–C and Molière aren't calculations of this pair. They're the general screened Coulomb formulas that simulators of sputtering and implantation use, with the last two on Firsov's screening length, as in SDTrimSP's manual (Mutzke et al., report IPP 2019-02).", "numerical_checks": "A sample of 89 pairs was searched again, about twice as widely. Atoms with open d shells are the hardest to search, and there is one such atom in 39 of those pairs, and two in 14. Of the sample's 1845 distances, the second search was over 0.05 eV lower at 5 (at worst by 0.08 eV, for Mg–La at 2.2 Å, or 4% of its energy of 2.11 eV), and the first at 4 (at worst by 0.12 eV, for Br–Zr at 2 Å, or 7.1% of its energy of -1.67 eV). At 24 test geometries of 12 pairs, a much finer grid, exact integrals on the same density, and dropping fewer nearly dependent functions each moved r²SCAN's repulsion by at most 0.004 eV, and at most 0.7%.", "lab_check": "This sort of pair hasn't been checked against measurements, which we have only for pairs of noble gases. Pairs of noble gases missed our check against 26 curves of 14 pairs, which were fitted to the scattering of fast beams between 1954 and 1974, and mostly come from one review (Leonas, Sov. Phys. Usp. 15, 266 (1973)). At the middles of those curves, from 0.4 to 78 eV, r²SCAN's closest approach is off by a mean 5.4% (the mark was 5%, the signed mean is +3.7% and the worst 13%), CCSD(T)'s by 5.4% and the ZBL formula's by 9.7%. In its changes between pairs, of a mean 0.61 Å, r²SCAN is off by 21% (the mark was a third), with the right sign in 219 of the 222 over 0.1 Å.", "free_atoms_in_r²SCAN": {"Ne": {"spin": 0, "highest_filled_level_eV": -13.97}, "Ca": {"spin": 0, "highest_filled_level_eV": -3.83}}, "energies_eV": [{"distance_Å": 0.125, "r²SCAN": 10090.8, "LDA": 10077.3, "PBE0": 10090.3, "ωB97M-V": 10094.0, "Hartree–Fock": 10104.1, "MP2": 10094.0, "CCSD(T)": 10095.8, "ZBL": 9699.1, "Kr–C": 10011.2, "Molière": 9579.0}, {"distance_Å": 0.15, "r²SCAN": 7393.7, "LDA": 7380.8, "PBE0": 7393.3, "ωB97M-V": 7396.9, "Hartree–Fock": 7406.4, "MP2": 7397.5, "CCSD(T)": 7398.9, "ZBL": 7063.9, "Kr–C": 7318.0, "Molière": 7012.3}, {"distance_Å": 0.2, "r²SCAN": 4292.2, "LDA": 4281.1, "PBE0": 4291.5, "ωB97M-V": 4294.5, "Hartree–Fock": 4301.4, "MP2": 4294.6, "CCSD(T)": 4295.5, "ZBL": 4115.3, "Kr–C": 4315.5, "Molière": 4154.3}, {"distance_Å": 0.25, "r²SCAN": 2688.1, "LDA": 2678.2, "PBE0": 2687.2, "ωB97M-V": 2689.7, "Hartree–Fock": 2695.3, "MP2": 2689.5, "CCSD(T)": 2690.2, "ZBL": 2600.7, "Kr–C": 2772.4, "Molière": 2696.6}, {"distance_Å": 0.3, "r²SCAN": 1798.8, "LDA": 1789.7, "PBE0": 1798.1, "ωB97M-V": 1800.3, "Hartree–Fock": 1806.2, "MP2": 1800.1, "CCSD(T)": 1801.0, "ZBL": 1735.3, "Kr–C": 1882.8, "Molière": 1863.7}, {"distance_Å": 0.35, "r²SCAN": 1275.7, "LDA": 1267.4, "PBE0": 1275.2, "ωB97M-V": 1277.1, "Hartree–Fock": 1281.8, "MP2": 1276.8, "CCSD(T)": 1277.9, "ZBL": 1204.9, "Kr–C": 1329.4, "Molière": 1347.8}, {"distance_Å": 0.4, "r²SCAN": 943.5, "LDA": 937.3, "PBE0": 943.4, "ωB97M-V": 945.3, "Hartree–Fock": 949.5, "MP2": 945.6, "CCSD(T)": 946.2, "ZBL": 863.1, "Kr–C": 966.4, "Molière": 1008.0}, {"distance_Å": 0.45, "r²SCAN": 705.0, "LDA": 699.7, "PBE0": 704.9, "ωB97M-V": 706.4, "Hartree–Fock": 709.9, "MP2": 706.9, "CCSD(T)": 706.9, "ZBL": 633.9, "Kr–C": 718.7, "Molière": 773.2}, {"distance_Å": 0.5, "r²SCAN": 519.8, "LDA": 515.7, "PBE0": 519.7, "ωB97M-V": 521.2, "Hartree–Fock": 523.4, "MP2": 521.5, "CCSD(T)": 521.5, "ZBL": 475.4, "Kr–C": 544.6, "Molière": 604.7}, {"distance_Å": 0.6, "r²SCAN": 288.1, "LDA": 285.1, "PBE0": 288.1, "ωB97M-V": 289.3, "Hartree–Fock": 291.1, "MP2": 289.4, "CCSD(T)": 289.6, "ZBL": 281.0, "Kr–C": 326.9, "Molière": 385.6}, {"distance_Å": 0.7, "r²SCAN": 169.4, "LDA": 166.9, "PBE0": 169.5, "ωB97M-V": 170.5, "Hartree–Fock": 172.2, "MP2": 170.8, "CCSD(T)": 171.0, "ZBL": 174.8, "Kr–C": 205.7, "Molière": 255.4}, {"distance_Å": 0.8, "r²SCAN": 106.6, "LDA": 104.5, "PBE0": 106.6, "ωB97M-V": 107.2, "Hartree–Fock": 108.6, "MP2": 107.6, "CCSD(T)": 107.5, "ZBL": 113.0, "Kr–C": 134.3, "Molière": 173.6}, {"distance_Å": 0.9, "r²SCAN": 71.04, "LDA": 69.02, "PBE0": 70.89, "ωB97M-V": 71.36, "Hartree–Fock": 72.94, "MP2": 71.86, "CCSD(T)": 71.77, "ZBL": 75.2, "Kr–C": 90.27, "Molière": 120.1}, {"distance_Å": 1.0, "r²SCAN": 49.05, "LDA": 47.3, "PBE0": 48.97, "ωB97M-V": 49.39, "Hartree–Fock": 51.04, "MP2": 49.92, "CCSD(T)": 49.87, "ZBL": 51.24, "Kr–C": 62.12, "Molière": 84.26}, {"distance_Å": 1.1, "r²SCAN": 34.04, "LDA": 32.5, "PBE0": 34.03, "ωB97M-V": 34.42, "Hartree–Fock": 36.06, "MP2": 34.87, "CCSD(T)": 34.89, "ZBL": 35.6, "Kr–C": 43.57, "Molière": 59.73}, {"distance_Å": 1.2, "r²SCAN": 23.24, "LDA": 21.9, "PBE0": 23.27, "ωB97M-V": 23.62, "Hartree–Fock": 25.08, "MP2": 23.94, "CCSD(T)": 24.0, "ZBL": 25.15, "Kr–C": 31.03, "Molière": 42.71}, {"distance_Å": 1.3, "r²SCAN": 15.55, "LDA": 14.42, "PBE0": 15.61, "ωB97M-V": 15.89, "Hartree–Fock": 17.09, "MP2": 16.13, "CCSD(T)": 16.19, "ZBL": 18.02, "Kr–C": 22.37, "Molière": 30.75}, {"distance_Å": 1.4, "r²SCAN": 10.24, "LDA": 9.321, "PBE0": 10.33, "ωB97M-V": 10.55, "Hartree–Fock": 11.47, "MP2": 10.72, "CCSD(T)": 10.76, "ZBL": 13.09, "Kr–C": 16.29, "Molière": 22.28}, {"distance_Å": 1.5, "r²SCAN": 6.672, "LDA": 5.938, "PBE0": 6.779, "ωB97M-V": 6.947, "Hartree–Fock": 7.656, "MP2": 7.086, "CCSD(T)": 7.105, "ZBL": 9.619, "Kr–C": 11.97, "Molière": 16.22}, {"distance_Å": 1.6, "r²SCAN": 4.33, "LDA": 3.745, "PBE0": 4.447, "ωB97M-V": 4.571, "Hartree–Fock": 5.12, "MP2": 4.688, "CCSD(T)": 4.692, "ZBL": 7.148, "Kr–C": 8.848, "Molière": 11.86}, {"distance_Å": 1.8, "r²SCAN": 1.848, "LDA": 1.479, "PBE0": 1.967, "ωB97M-V": 2.03, "Hartree–Fock": 2.382, "MP2": 2.122, "CCSD(T)": 2.108, "ZBL": 4.069, "Kr–C": 4.918, "Molière": 6.418}, {"distance_Å": 2.0, "r²SCAN": 0.851, "LDA": 0.615, "PBE0": 0.956, "ωB97M-V": 0.986, "Hartree–Fock": 1.238, "MP2": 1.065, "CCSD(T)": 1.044, "ZBL": 2.401, "Kr–C": 2.779, "Molière": 3.515}, {"distance_Å": 2.2, "r²SCAN": 0.458, "LDA": 0.293, "PBE0": 0.538, "ωB97M-V": 0.554, "Hartree–Fock": 0.752, "MP2": 0.62, "CCSD(T)": 0.601, "ZBL": 1.462, "Kr–C": 1.59, "Molière": 1.945}, {"distance_Å": 2.4, "r²SCAN": 0.293, "LDA": 0.162, "PBE0": 0.345, "ωB97M-V": 0.354, "Hartree–Fock": 0.521, "MP2": 0.412, "CCSD(T)": 0.397, "ZBL": 0.913, "Kr–C": 0.919, "Molière": 1.085}, {"distance_Å": 2.6, "r²SCAN": 0.209, "LDA": 0.094, "PBE0": 0.237, "ωB97M-V": 0.241, "Hartree–Fock": 0.387, "MP2": 0.291, "CCSD(T)": 0.283, "ZBL": 0.583, "Kr–C": 0.535, "Molière": 0.61}, {"distance_Å": 2.8, "r²SCAN": 0.154, "LDA": 0.048, "PBE0": 0.163, "ωB97M-V": 0.163, "Hartree–Fock": 0.292, "MP2": 0.208, "CCSD(T)": 0.205, "ZBL": 0.379, "Kr–C": 0.313, "Molière": 0.345}, {"distance_Å": 3.0, "r²SCAN": 0.113, "LDA": 0.017, "PBE0": 0.109, "ωB97M-V": 0.105, "Hartree–Fock": 0.219, "MP2": 0.146, "CCSD(T)": 0.146, "ZBL": 0.25, "Kr–C": 0.184, "Molière": 0.196}, {"distance_Å": 3.25, "r²SCAN": 0.073, "LDA": -0.008, "PBE0": 0.061, "ωB97M-V": 0.055, "Hartree–Fock": 0.149, "MP2": 0.089, "CCSD(T)": 0.092, "ZBL": 0.151, "Kr–C": 0.096, "Molière": 0.097}, {"distance_Å": 3.5, "r²SCAN": 0.043, "LDA": -0.021, "PBE0": 0.031, "ωB97M-V": 0.024, "Hartree–Fock": 0.098, "MP2": 0.051, "CCSD(T)": 0.055, "ZBL": 0.093, "Kr–C": 0.05, "Molière": 0.048}], "closest_approach": {"about": "The turning point of a head-on collision with that energy in the centre-of-mass frame, by interpolating each method's energies.", "values": [{"energy_eV": 1, "distance_Å": {"r²SCAN": 1.955, "LDA": 1.887, "PBE0": 1.986, "ωB97M-V": 1.996, "Hartree–Fock": 2.079, "MP2": 2.021, "CCSD(T)": 2.014, "ZBL": 2.361, "Kr–C": 2.369, "Molière": 2.428}, "formulas'_errors_in_%_of_r²SCAN's_distance": {"ZBL": 20.8, "Kr–C": 21.2, "Molière": 24.2}, "of_the_methods_but_Hartree–Fock": {"spread_in_%_of_r²SCAN's_distance": 6.9, "against_ZBL": "all stop the atoms closer together"}}, {"energy_eV": 3, "distance_Å": {"r²SCAN": 1.685, "LDA": 1.647, "PBE0": 1.694, "ωB97M-V": 1.702, "Hartree–Fock": 1.737, "MP2": 1.71, "CCSD(T)": 1.709, "ZBL": 1.914, "Kr–C": 1.973, "Molière": 2.053}, "formulas'_errors_in_%_of_r²SCAN's_distance": {"ZBL": 13.6, "Kr–C": 17.1, "Molière": 21.9}, "of_the_methods_but_Hartree–Fock": {"spread_in_%_of_r²SCAN's_distance": 3.7, "against_ZBL": "all stop the atoms closer together"}}, {"energy_eV": 10, "distance_Å": {"r²SCAN": 1.406, "LDA": 1.384, "PBE0": 1.408, "ωB97M-V": 1.413, "Hartree–Fock": 1.434, "MP2": 1.417, "CCSD(T)": 1.418, "ZBL": 1.487, "Kr–C": 1.559, "Molière": 1.655}, "formulas'_errors_in_%_of_r²SCAN's_distance": {"ZBL": 5.8, "Kr–C": 10.9, "Molière": 17.8}, "of_the_methods_but_Hartree–Fock": {"spread_in_%_of_r²SCAN's_distance": 2.4, "against_ZBL": "all stop the atoms closer together"}}, {"energy_eV": 30, "distance_Å": {"r²SCAN": 1.134, "LDA": 1.121, "PBE0": 1.134, "ωB97M-V": 1.137, "Hartree–Fock": 1.151, "MP2": 1.141, "CCSD(T)": 1.141, "ZBL": 1.149, "Kr–C": 1.21, "Molière": 1.308}, "formulas'_errors_in_%_of_r²SCAN's_distance": {"ZBL": 1.3, "Kr–C": 6.7, "Molière": 15.3}, "of_the_methods_but_Hartree–Fock": {"spread_in_%_of_r²SCAN's_distance": 1.8, "against_ZBL": "all stop the atoms closer together"}}, {"energy_eV": 100, "distance_Å": {"r²SCAN": 0.815, "LDA": 0.81, "PBE0": 0.815, "ωB97M-V": 0.816, "Hartree–Fock": 0.82, "MP2": 0.817, "CCSD(T)": 0.817, "ZBL": 0.829, "Kr–C": 0.874, "Molière": 0.951}, "formulas'_errors_in_%_of_r²SCAN's_distance": {"ZBL": 1.8, "Kr–C": 7.2, "Molière": 16.7}, "of_the_methods_but_Hartree–Fock": {"spread_in_%_of_r²SCAN's_distance": 0.9, "against_ZBL": "all stop the atoms closer together"}}, {"energy_eV": 300, "distance_Å": {"r²SCAN": 0.593, "LDA": 0.591, "PBE0": 0.593, "ωB97M-V": 0.593, "Hartree–Fock": 0.595, "MP2": 0.594, "CCSD(T)": 0.594, "ZBL": 0.587, "Kr–C": 0.618, "Molière": 0.66}, "formulas'_errors_in_%_of_r²SCAN's_distance": {"ZBL": -1.0, "Kr–C": 4.2, "Molière": 11.4}, "of_the_methods_but_Hartree–Fock": {"spread_in_%_of_r²SCAN's_distance": 0.5, "against_ZBL": "all stop the atoms farther apart"}}, {"energy_eV": 1000, "distance_Å": {"r²SCAN": 0.3901, "LDA": 0.389, "PBE0": 0.3901, "ωB97M-V": 0.3905, "Hartree–Fock": 0.3912, "MP2": 0.3905, "CCSD(T)": 0.3906, "ZBL": 0.3774, "Kr–C": 0.3945, "Molière": 0.4014}, "formulas'_errors_in_%_of_r²SCAN's_distance": {"ZBL": -3.3, "Kr–C": 1.1, "Molière": 2.9}, "of_the_methods_but_Hartree–Fock": {"spread_in_%_of_r²SCAN's_distance": 0.4, "against_ZBL": "all stop the atoms farther apart"}}, {"energy_eV": 3000, "distance_Å": {"r²SCAN": 0.2375, "LDA": 0.2372, "PBE0": 0.2375, "ωB97M-V": 0.2376, "Hartree–Fock": 0.2378, "MP2": 0.2376, "CCSD(T)": 0.2376, "ZBL": 0.2337, "Kr–C": 0.2405, "Molière": 0.2369}, "formulas'_errors_in_%_of_r²SCAN's_distance": {"ZBL": -1.6, "Kr–C": 1.3, "Molière": -0.3}, "of_the_methods_but_Hartree–Fock": {"spread_in_%_of_r²SCAN's_distance": 0.2, "against_ZBL": "all stop the atoms farther apart"}}]}, "momentum_transfer_cross_section": {"about": "The classical scattering integral of 1 − cos θ over the impact area, at that energy in the centre-of-mass frame, by our own quadrature. A calculated curve counts only where it's positive, so the pair's attraction is left out. The nuclear stopping is the energy that the moving atom loses to one at rest, integrated over the impact area, and so is that area times half its loss in a head-on collision. It's for the elements' mean masses, and leaves out electronic stopping.", "values": [{"energy_eV": 100, "area_Å²": {"r²SCAN": 2.62, "LDA": 2.57, "PBE0": 2.61, "ωB97M-V": 2.62, "Hartree–Fock": 2.66, "MP2": 2.63, "CCSD(T)": 2.63, "ZBL": 2.67, "Kr–C": 2.97, "Molière": 3.52}, "formulas'_errors_in_%_of_r²SCAN's_area": {"ZBL": 2.0, "Kr–C": 13.5, "Molière": 34.5}, "nuclear_stopping": {"Ne on Ca": {"energy_in_the_laboratory_eV": 150, "eV_Å²": {"r²SCAN": 175.0, "ZBL": 179.0}}, "Ca on Ne": {"energy_in_the_laboratory_eV": 299, "eV_Å²": {"r²SCAN": 348.0, "ZBL": 355.0}}}}, {"energy_eV": 300, "area_Å²": {"r²SCAN": 1.38, "LDA": 1.37, "PBE0": 1.38, "ωB97M-V": 1.39, "Hartree–Fock": 1.39, "MP2": 1.39, "CCSD(T)": 1.39, "ZBL": 1.39, "Kr–C": 1.55, "Molière": 1.81}, "formulas'_errors_in_%_of_r²SCAN's_area": {"ZBL": 0.8, "Kr–C": 11.9, "Molière": 31.0}, "nuclear_stopping": {"Ne on Ca": {"energy_in_the_laboratory_eV": 451, "eV_Å²": {"r²SCAN": 278.0, "ZBL": 280.0}}, "Ca on Ne": {"energy_in_the_laboratory_eV": 896, "eV_Å²": {"r²SCAN": 552.0, "ZBL": 557.0}}}}, {"energy_eV": 1000, "area_Å²": {"r²SCAN": 0.651, "LDA": 0.648, "PBE0": 0.651, "ωB97M-V": 0.652, "Hartree–Fock": 0.654, "MP2": 0.653, "CCSD(T)": 0.653, "ZBL": 0.611, "Kr–C": 0.674, "Molière": 0.732}, "formulas'_errors_in_%_of_r²SCAN's_area": {"ZBL": -6.1, "Kr–C": 3.4, "Molière": 12.5}, "nuclear_stopping": {"Ne on Ca": {"energy_in_the_laboratory_eV": 1504, "eV_Å²": {"r²SCAN": 436.0, "ZBL": 409.0}}, "Ca on Ne": {"energy_in_the_laboratory_eV": 2986, "eV_Å²": {"r²SCAN": 866.0, "ZBL": 813.0}}}}, {"energy_eV": 3000, "area_Å²": {"r²SCAN": 0.265, "LDA": 0.263, "PBE0": 0.265, "ωB97M-V": 0.265, "Hartree–Fock": 0.265, "MP2": 0.265, "CCSD(T)": 0.265, "ZBL": 0.253, "Kr–C": 0.273, "Molière": 0.274}, "formulas'_errors_in_%_of_r²SCAN's_area": {"ZBL": -4.2, "Kr–C": 3.2, "Molière": 3.6}, "nuclear_stopping": {"Ne on Ca": {"energy_in_the_laboratory_eV": 4511, "eV_Å²": {"r²SCAN": 532.0, "ZBL": 509.0}}, "Ca on Ne": {"energy_in_the_laboratory_eV": 8958, "eV_Å²": {"r²SCAN": 1060.0, "ZBL": 1010.0}}}}]}, "electronic_states": {"about": "In r²SCAN. The screening is the energy as a share of the bare nuclei's repulsion. The spin is the excess of electrons with one spin over those with the other, or 2S. Where S² is well over S(S + 1), the determinant mixes several spin states, and its spin needn't be the true ground state's. Other methods' spins are given where their lowest configuration's differs. A dipole is positive if the second atom's end is. The next configuration's energy is over the lowest's, and is given only where one that was run lies within 1 eV. It has to differ in its numbers of σ, π, δ or φ electrons, or of doubly filled orbitals.", "values": [{"distance_Å": 0.125, "screening": 0.438, "electrons": "14 σ, 12 π, 4 δ", "spin": 0, "S²": 0.0, "highest_filled_level_eV": -4.29, "dipole_D": 4.9, "starts_tried": 4}, {"distance_Å": 0.15, "screening": 0.385, "electrons": "14 σ, 12 π, 4 δ", "spin": 0, "S²": 0.0, "highest_filled_level_eV": -4.58, "dipole_D": 4.71, "starts_tried": 5}, {"distance_Å": 0.2, "screening": 0.298, "electrons": "14 σ, 12 π, 4 δ", "spin": 0, "S²": 0.0, "highest_filled_level_eV": -4.86, "dipole_D": 4.49, "starts_tried": 5}, {"distance_Å": 0.25, "screening": 0.233, "electrons": "14 σ, 12 π, 4 δ", "spin": 0, "S²": 0.0, "highest_filled_level_eV": -4.96, "dipole_D": 3.76, "starts_tried": 6}, {"distance_Å": 0.3, "screening": 0.187, "electrons": "14 σ, 12 π, 4 δ", "spin": 0, "S²": 0.0, "highest_filled_level_eV": -4.39, "dipole_D": 1.35, "starts_tried": 9}, {"distance_Å": 0.35, "screening": 0.155, "electrons": "14 σ, 12 π, 4 δ", "spin": 0, "S²": 0.0, "highest_filled_level_eV": -2.72, "dipole_D": -1.11, "spin_in_other_methods": {"Hartree–Fock": 2}, "next_configuration_eV": 0.02, "starts_tried": 15}, {"distance_Å": 0.4, "screening": 0.131, "electrons": "15 σ, 12 π, 3 δ", "spin": 2, "S²": 2.0, "highest_filled_level_eV": -4.33, "dipole_D": 0.65, "starts_tried": 21}, {"distance_Å": 0.45, "screening": 0.11, "electrons": "15 σ, 12 π, 3 δ", "spin": 2, "S²": 2.0, "highest_filled_level_eV": -2.93, "dipole_D": 0.51, "next_configuration_eV": 0.16, "starts_tried": 20}, {"distance_Å": 0.5, "screening": 0.0902, "electrons": "16 σ, 12 π, 2 δ", "spin": 2, "S²": 2.62, "highest_filled_level_eV": -4.0, "dipole_D": 1.0, "next_configuration_eV": 0.22, "starts_tried": 23}, {"distance_Å": 0.6, "screening": 0.06, "electrons": "17 σ, 12 π, 1 δ", "spin": 2, "S²": 2.0, "highest_filled_level_eV": -3.51, "dipole_D": 1.12, "starts_tried": 20}, {"distance_Å": 0.7, "screening": 0.0412, "electrons": "17 σ, 12 π, 1 δ", "spin": 2, "S²": 2.0, "highest_filled_level_eV": -2.75, "dipole_D": 1.44, "next_configuration_eV": 0.8, "starts_tried": 17}, {"distance_Å": 0.8, "screening": 0.0296, "electrons": "17 σ, 12 π, 1 δ", "spin": 2, "S²": 2.0, "highest_filled_level_eV": -2.12, "dipole_D": 1.19, "spin_in_other_methods": {"PBE0": 0, "ωB97M-V": 0, "MP2": 0, "CCSD(T)": 0}, "next_configuration_eV": 0.23, "starts_tried": 14}, {"distance_Å": 0.9, "screening": 0.0222, "electrons": "18 σ, 12 π", "spin": 0, "S²": 0.0, "highest_filled_level_eV": -3.55, "dipole_D": 0.43, "spin_in_other_methods": {"Hartree–Fock": 2}, "next_configuration_eV": 0.45, "starts_tried": 12}, {"distance_Å": 1.0, "screening": 0.017, "electrons": "18 σ, 12 π", "spin": 0, "S²": 0.0, "highest_filled_level_eV": -3.51, "dipole_D": -0.34, "next_configuration_eV": 0.74, "starts_tried": 12}, {"distance_Å": 1.1, "screening": 0.013, "electrons": "18 σ, 12 π", "spin": 0, "S²": 0.0, "highest_filled_level_eV": -3.47, "dipole_D": -0.79, "next_configuration_eV": 0.98, "starts_tried": 12}, {"distance_Å": 1.2, "screening": 0.00968, "electrons": "18 σ, 12 π", "spin": 0, "S²": 0.0, "highest_filled_level_eV": -3.43, "dipole_D": -1.01, "starts_tried": 12}, {"distance_Å": 1.3, "screening": 0.00702, "electrons": "18 σ, 12 π", "spin": 0, "S²": 0.0, "highest_filled_level_eV": -3.42, "dipole_D": -1.16, "starts_tried": 12}, {"distance_Å": 1.4, "screening": 0.00498, "electrons": "18 σ, 12 π", "spin": 0, "S²": 0.0, "highest_filled_level_eV": -3.42, "dipole_D": -1.27, "starts_tried": 12}, {"distance_Å": 1.5, "screening": 0.00348, "electrons": "18 σ, 12 π", "spin": 0, "S²": 0.0, "highest_filled_level_eV": -3.42, "dipole_D": -1.4, "starts_tried": 12}, {"distance_Å": 1.6, "screening": 0.00241, "electrons": "18 σ, 12 π", "spin": 0, "S²": 0.0, "highest_filled_level_eV": -3.43, "dipole_D": -1.53, "starts_tried": 12}, {"distance_Å": 1.8, "screening": 0.00115, "electrons": "18 σ, 12 π", "spin": 0, "S²": 0.0, "highest_filled_level_eV": -3.45, "dipole_D": -1.76, "starts_tried": 12}, {"distance_Å": 2.0, "screening": 0.000591, "electrons": "18 σ, 12 π", "spin": 0, "S²": 0.0, "highest_filled_level_eV": -3.48, "dipole_D": -1.9, "starts_tried": 12}, {"distance_Å": 2.2, "screening": 0.00035, "electrons": "18 σ, 12 π", "spin": 0, "S²": 0.0, "highest_filled_level_eV": -3.52, "dipole_D": -1.92, "starts_tried": 12}, {"distance_Å": 2.4, "screening": 0.000244, "electrons": "18 σ, 12 π", "spin": 0, "S²": 0.0, "highest_filled_level_eV": -3.56, "dipole_D": -1.81, "starts_tried": 12}, {"distance_Å": 2.6, "screening": 0.000189, "electrons": "18 σ, 12 π", "spin": 0, "S²": 0.0, "highest_filled_level_eV": -3.61, "dipole_D": -1.61, "starts_tried": 12}, {"distance_Å": 2.8, "screening": 0.00015, "electrons": "18 σ, 12 π", "spin": 0, "S²": 0.0, "highest_filled_level_eV": -3.66, "dipole_D": -1.35, "starts_tried": 12}, {"distance_Å": 3.0, "screening": 0.000117, "electrons": "18 σ, 12 π", "spin": 0, "S²": 0.0, "highest_filled_level_eV": -3.7, "dipole_D": -1.09, "starts_tried": 12}, {"distance_Å": 3.25, "screening": 8.18e-05, "electrons": "18 σ, 12 π", "spin": 0, "S²": 0.0, "highest_filled_level_eV": -3.74, "dipole_D": -0.78, "starts_tried": 12}, {"distance_Å": 3.5, "screening": 5.23e-05, "electrons": "18 σ, 12 π", "spin": 0, "S²": 0.0, "highest_filled_level_eV": -3.77, "dipole_D": -0.52, "starts_tried": 12}]}, "convergence_with_the_basis": [{"distance_Å": 0.25, "r²SCAN_eV": {"double_zeta": 2709.5, "triple_zeta": 2688.1, "quadruple_zeta": 2686.9}, "triple_over_quadruple_in_%": 0.0}, {"distance_Å": 0.6, "r²SCAN_eV": {"double_zeta": 292.7, "triple_zeta": 288.1, "quadruple_zeta": 287.8}, "triple_over_quadruple_in_%": 0.1}, {"distance_Å": 1.1, "r²SCAN_eV": {"double_zeta": 34.89, "triple_zeta": 34.04, "quadruple_zeta": 33.98}, "triple_over_quadruple_in_%": 0.2}, {"distance_Å": 1.6, "r²SCAN_eV": {"double_zeta": 4.442, "triple_zeta": 4.33, "quadruple_zeta": 4.321}, "triple_over_quadruple_in_%": 0.2}], "against_VASP": {"about": "How close VASP's PAW files can come. These are other runs than those above: r²SCAN without spin and with Fermi smearing of 0.3 eV, for the pair and its atoms, so that both codes treat spin and occupations alike. The values are free energies. VASP had its PBE-made files, a cubic box of 11 Å and the stated cutoff. Its error is against PySCF with all electrons, and includes those of its frozen cores, its overlapping spheres, its cutoff and its box, and that of PySCF's basis. The box's reached 3.5% in tests with Cs, at 3 eV. VASP's error is given as a percentage only where the all-electron repulsion is over 3 eV. A null is a run that didn't converge or finish, as VASP's may not where its spheres overlap far.", "values": [{"distance_Å": 0.7, "all_electrons_eV": 169.3, "VASP_eV": {"Ne and Ca_pv at 400 eV": 220.0, "Ne and Ca_sv at 400 eV": 234.4, "Ne_GW and Ca_sv_GW at 900 eV": 223.4}, "error_in_%": {"Ne and Ca_pv at 400 eV": 29.9, "Ne and Ca_sv at 400 eV": 38.4, "Ne_GW and Ca_sv_GW at 900 eV": 31.9}}, {"distance_Å": 0.8, "all_electrons_eV": 106.2, "VASP_eV": {"Ne and Ca_pv at 400 eV": 146.2, "Ne and Ca_sv at 400 eV": 155.1, "Ne_GW and Ca_sv_GW at 900 eV": 136.8}, "error_in_%": {"Ne and Ca_pv at 400 eV": 37.6, "Ne and Ca_sv at 400 eV": 46.0, "Ne_GW and Ca_sv_GW at 900 eV": 28.8}}, {"distance_Å": 0.9, "all_electrons_eV": 70.79, "VASP_eV": {"Ne and Ca_pv at 400 eV": 96.99, "Ne and Ca_sv at 400 eV": 107.1, "Ne_GW and Ca_sv_GW at 900 eV": 86.09}, "error_in_%": {"Ne and Ca_pv at 400 eV": 37.0, "Ne and Ca_sv at 400 eV": 51.3, "Ne_GW and Ca_sv_GW at 900 eV": 21.6}}, {"distance_Å": 1.0, "all_electrons_eV": 48.97, "VASP_eV": {"Ne and Ca_pv at 400 eV": 61.21, "Ne and Ca_sv at 400 eV": 73.06, "Ne_GW and Ca_sv_GW at 900 eV": 55.4}, "error_in_%": {"Ne and Ca_pv at 400 eV": 25.0, "Ne and Ca_sv at 400 eV": 49.2, "Ne_GW and Ca_sv_GW at 900 eV": 13.1}}, {"distance_Å": 1.1, "all_electrons_eV": 34.02, "VASP_eV": {"Ne and Ca_pv at 400 eV": 37.39, "Ne and Ca_sv at 400 eV": 47.17, "Ne_GW and Ca_sv_GW at 900 eV": 36.3}, "error_in_%": {"Ne and Ca_pv at 400 eV": 9.9, "Ne and Ca_sv at 400 eV": 38.7, "Ne_GW and Ca_sv_GW at 900 eV": 6.7}}, {"distance_Å": 1.2, "all_electrons_eV": 23.24, "VASP_eV": {"Ne and Ca_pv at 400 eV": 22.78, "Ne and Ca_sv at 400 eV": 29.19, "Ne_GW and Ca_sv_GW at 900 eV": 23.96}, "error_in_%": {"Ne and Ca_pv at 400 eV": -2.0, "Ne and Ca_sv at 400 eV": 25.6, "Ne_GW and Ca_sv_GW at 900 eV": 3.1}}, {"distance_Å": 1.3, "all_electrons_eV": 15.56, "VASP_eV": {"Ne and Ca_pv at 400 eV": 14.16, "Ne and Ca_sv at 400 eV": 17.88, "Ne_GW and Ca_sv_GW at 900 eV": 15.76}, "error_in_%": {"Ne and Ca_pv at 400 eV": -9.0, "Ne and Ca_sv at 400 eV": 14.9, "Ne_GW and Ca_sv_GW at 900 eV": 1.3}}, {"distance_Å": 1.4, "all_electrons_eV": 10.25, "VASP_eV": {"Ne and Ca_pv at 400 eV": 9.111, "Ne and Ca_sv at 400 eV": 11.1, "Ne_GW and Ca_sv_GW at 900 eV": 10.29}, "error_in_%": {"Ne and Ca_pv at 400 eV": -11.1, "Ne and Ca_sv at 400 eV": 8.3, "Ne_GW and Ca_sv_GW at 900 eV": 0.4}}, {"distance_Å": 1.5, "all_electrons_eV": 6.684, "VASP_eV": {"Ne and Ca_pv at 400 eV": 6.097, "Ne and Ca_sv at 400 eV": 7.06, "Ne_GW and Ca_sv_GW at 900 eV": 6.692}, "error_in_%": {"Ne and Ca_pv at 400 eV": -8.8, "Ne and Ca_sv at 400 eV": 5.6, "Ne_GW and Ca_sv_GW at 900 eV": 0.1}}, {"distance_Å": 1.6, "all_electrons_eV": 4.34, "VASP_eV": {"Ne and Ca_pv at 400 eV": 4.157, "Ne and Ca_sv at 400 eV": 4.569, "Ne_GW and Ca_sv_GW at 900 eV": 4.336}, "error_in_%": {"Ne and Ca_pv at 400 eV": -4.2, "Ne and Ca_sv at 400 eV": 5.3, "Ne_GW and Ca_sv_GW at 900 eV": -0.1}}, {"distance_Å": 1.8, "all_electrons_eV": 1.848, "VASP_eV": {"Ne and Ca_pv at 400 eV": 1.915, "Ne and Ca_sv at 400 eV": 1.957, "Ne_GW and Ca_sv_GW at 900 eV": 1.834}}]}, "run_times": ["a free atom's levels in PySCF, in r²SCAN and then Hartree–Fock, to choose its frozen core, 2 runs (1 atoms): 2 to 3 s each on 16 vCPUs (AMD EPYC).", "all-electron runs of a free atom in PySCF: a search of its configurations in r²SCAN, and then LDA, PBE0, ωB97M-V, Hartree–Fock, MP2 and CCSD(T), 2 runs (1 atoms): 5 to 37 s each on 16 vCPUs (AMD EPYC).", "all-electron runs of the pair at each distance in PySCF: a search of its configurations in r²SCAN, and then LDA, PBE0, ωB97M-V, Hartree–Fock, MP2 and CCSD(T) (2 atoms): 1,437 s on 16 vCPUs (Intel Xeon).", "a search of the pair's configurations, in all-electron Hartree–Fock in PySCF (2 atoms): 125 s on 16 vCPUs (AMD EPYC).", "all-electron r²SCAN single points without spin in PySCF, of the pair and its atoms (2 atoms): 18 s on 16 vCPUs (AMD EPYC)."]}